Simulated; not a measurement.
{"material": "amorphous SiO₂/largely crystalline HfO₂ with an oxide layer of 75% Sc and 25% Ga", "family": "dipole layers between amorphous silica and largely crystalline hafnia", "design": {"dopant": "Ga", "codopant": "Sc", "share": 75}, "added_cations_1e14_per_cm2": {"Ga": 1.81, "Sc": 5.44}, "method": "Learned potentials made this structure. NEP89 quenched the two films, and PET-MAD relaxed them, and then, with every mass set to 25 u, melted the middle of the stack at 5000 K, held it at 3200 K for 4.5 ps, cooled it to 1400 K in 9 ps and then to 100 K, and relaxed it. r²SCAN at 500 eV (PAW, Γ point, dipole correction) then relaxed it for up to 12 steps, towards 0.12 eV/Å. Atoms tagged 0 stayed where the potentials put them, and those tagged 2 moved as one body. The undoped stacks' and crystalline oxides' values were calculated beforehand in the DFT code, with the same PAW files. A threshold shift is the vacuum step of a blank, which is the same stack with a layer of HfO₂, less this stack's.", "check_against_measurements": "This method missed its check: for six elements, differences between mean shifts were 0.32 V off, where 0.25 was allowed and predicting no change gives 0.44. That supports a large change's direction, and not its size. The other quantities are unchecked. No measured shift was compared for Ga. Measured with Sc alone, in other stacks: −0.05 V for a whole film of its oxide, with fixed charge taken out (Adachi et al., ECS Transactions 11(4), 157, 2007).", "limits": "There is no silicon channel, gate metal or fixed charge, and the layer was put at the interface by hand. The potentials have no explicit long-range electrostatics. PET-MAD's energies favour large dipoles more than r²SCAN's do, so it probably exaggerates differences between layers. The slab's free faces can set its gap. The melt's height is fixed by an assumed volume for each oxide, which the added thickness mostly repeats.", "note": "This is one small glass. Its step scatters from glass to glass by 0.6 to 1.2 V, depending on the layer, so only the mean of many is a prediction. A state's shares are as the DFT code divides it among the atoms, and another division would give other shares.", "zero_of_the_shifts": "The blank only adds HfO₂ to HfO₂, which should shift nothing, yet its vacuum step lies 0.26 ± 0.05 V from that of the stack with no layer, for an unknown cause. So the zero of these shifts is unsure by about that much, and those from the blank were mostly more negative than the measured ones. This layer's mean shift is negative from the blank and positive from the stack with no layer, so the calculation doesn't show which way it moves a threshold.", "threshold_shift_of_all_cells_V": {"mean": -0.206, "standard_error": 0.065, "cells": 125, "mean_from_the_stack_with_no_layer": 0.062}, "r2SCAN": {"vacuum_step_hafnia_less_silica_eV": -2.482, "slab_gap_eV": 3.81, "highest_filled_state_shares": {"Si": 0.03, "O": 0.96, "Hf": 0.0, "Ga": 0.0, "Sc": 0.01}, "lowest_empty_state_shares": {"Si": 0.0, "O": 0.39, "Hf": 0.59, "Ga": 0.01, "Sc": 0.01}, "threshold_shift_V": 0.177, "largest_force_left_eV_per_angstrom": 0.079, "dopants": {"Ga": {"effective_coordination_number": 3.93, "oxygen_bond_angstrom": 1.874, "share_of_its_oxygens_on_Si": 0.29, "share_of_its_oxygens_on_Hf": 0.71}, "Sc": {"effective_coordination_number": 4.46, "oxygen_bond_angstrom": 2.057, "share_of_its_oxygens_on_Si": 0.7, "share_of_its_oxygens_on_Hf": 0.35}}, "Si_O_Si_bridges": 38, "oxygens_on_one_Si": 20, "O_O_bonds": 0}, "structure_from_the_learned_potentials": {"cell_angstrom": [10.5, 10.5, 29.0], "elements": "Si O Si Si Si O O Si O O Si O O O O O Si O Si O O O O Si O Si Si O O O O Si O O O Si Si Si O O O Si Si Si Si O Si O O O O O O Si O O Si O O O O O O O O O Si O O Si O O Hf Hf O O O O Hf O Hf O O O O O O O Hf O O O O Hf Hf O O O Hf Hf O O Hf Hf O O O Hf O O O O O O O Hf Hf O Hf O O O O O O O O Hf O Hf O Hf Hf O O Hf O Hf O Hf O Hf Hf O O O Ga Sc O O Ga O O Sc O O Sc Sc O Sc O O O Sc", "tags": "00010100000110000111010101100011010000111011011010101100001101001110101121222121112211121121222212212221221122112221221111221112121121122122111111111111111111111111", "positions_angstrom": [[4.517, 4.554, 6.368], [3.075, 4.313, 7.062], [4.161, 9.939, 6.386], [6.739, 6.59, 11.064], [8.043, 7.101, 6.451], [4.23, 0.869, 10.469], [4.951, 3.144, 5.712], [3.866, 0.668, 8.866], [1.1, 3.578, 8.728], [8.564, 9.489, 8.817], [5.426, 1.963, 6.729], [7.749, 10.287, 11.224], [0.243, 1.186, 15.384], [9.339, 2.092, 8.457], [1.422, 2.11, 6.621], [8.844, 5.83, 5.855], [1.598, 0.598, 7.202], [5.858, 7.328, 12.167], [4.427, 1.759, 11.874], [7.85, 7.646, 10.543], [9.036, 8.365, 6.513], [1.283, 8.533, 12.952], [6.899, 2.22, 7.294], [9.4, 6.151, 13.622], [2.257, 0.732, 8.68], [2.571, 7.638, 13.378], [8.494, 9.135, 10.394], [7.51, 6.721, 7.949], [4.508, 1.939, 8.083], [8.569, 0.456, 6.56], [2.564, 6.289, 12.481], [10.268, 8.823, 12.57], [5.689, 4.797, 7.475], [5.843, 1.454, 15.158], [2.621, 10.382, 6.166], [6.006, 6.187, 8.247], [9.541, 4.578, 6.57], [8.461, 1.982, 7.075], [3.859, 8.569, 13.14], [5.774, 6.162, 9.817], [10.028, 9.048, 10.995], [9.264, 9.726, 7.35], [4.306, 1.018, 14.827], [3.864, 3.978, 15.104], [1.624, 3.633, 7.175], [8.224, 0.273, 15.173], [9.813, 10.424, 15.051], [5.227, 0.574, 5.914], [6.004, 2.113, 12.23], [0.638, 4.596, 6.311], [10.04, 5.141, 12.517], [5.017, 7.252, 7.527], [8.078, 5.499, 14.293], [5.429, 8.274, 13.391], [9.304, 4.631, 8.204], [4.519, 5.859, 5.377], [5.155, 7.275, 5.9], [0.322, 10.137, 7.394], [7.257, 5.186, 11.664], [6.253, 9.635, 13.512], [6.736, 7.377, 5.516], [10.349, 6.264, 14.952], [4.384, 8.617, 5.479], [4.37, 9.854, 8.025], [9.255, 7.626, 13.024], [9.905, 3.378, 10.688], [9.819, 3.51, 12.307], [8.979, 3.137, 6.053], [2.382, 4.511, 14.643], [10.008, 3.449, 9.089], [3.55, 3.13, 11.84], [8.518, 2.814, 12.955], [3.686, 2.876, 22.102], [1.983, 6.643, 19.466], [8.929, 1.465, 21.617], [3.688, 1.504, 23.577], [1.939, 3.994, 21.8], [8.772, 9.504, 18.312], [0.187, 2.879, 22.098], [7.215, 2.599, 19.99], [5.476, 1.125, 19.571], [0.332, 5.363, 19.898], [5.434, 1.465, 21.616], [3.684, 6.764, 23.548], [8.795, 4.711, 18.48], [10.122, 6.878, 17.63], [0.159, 0.073, 19.482], [1.941, 9.251, 21.788], [5.212, 6.657, 19.527], [5.32, 2.443, 17.996], [7.186, 4.324, 23.621], [0.238, 7.917, 19.89], [3.683, 4.322, 23.623], [0.19, 8.134, 22.069], [5.434, 5.472, 23.186], [8.935, 3.991, 21.806], [7.035, 10.457, 19.979], [3.692, 9.56, 23.607], [8.939, 0.209, 23.194], [0.269, 9.077, 17.933], [5.434, 3.992, 21.811], [0.188, 4.324, 23.615], [7.189, 8.13, 22.073], [3.76, 3.88, 18.447], [0.186, 6.764, 23.54], [5.432, 6.719, 21.594], [3.597, 5.356, 19.819], [9.222, 6.522, 19.437], [5.444, 9.248, 21.791], [1.939, 6.724, 21.59], [3.705, 2.52, 20.009], [5.121, 4.398, 14.222], [7.184, 1.506, 23.578], [0.191, 9.562, 23.607], [0.188, 1.505, 23.568], [8.732, 0.836, 19.526], [3.69, 8.131, 22.07], [7.184, 6.764, 23.549], [7.112, 3.509, 18.104], [3.634, 7.91, 19.952], [7.092, 4.497, 16.364], [5.756, 4.956, 18.644], [8.93, 6.72, 21.591], [7.193, 9.561, 23.612], [4.892, 7.452, 17.638], [4.183, 4.7, 16.539], [1.872, 10.354, 17.741], [1.938, 5.472, 23.179], [7.469, 7.069, 16.961], [7.184, 2.878, 22.104], [0.122, 2.544, 19.836], [5.791, 6.143, 16.198], [8.936, 5.472, 23.181], [2.077, 7.857, 17.729], [7.185, 7.502, 19.67], [5.441, 0.21, 23.195], [1.942, 1.468, 21.615], [0.374, 3.956, 18.412], [8.939, 9.249, 21.789], [1.942, 0.21, 23.193], [10.446, 4.025, 16.424], [1.914, 1.148, 19.37], [3.669, 9.328, 17.492], [9.785, 10.141, 13.418], [3.954, 0.927, 13.241], [2.035, 2.684, 18.035], [7.203, 8.605, 18.017], [1.048, 2.853, 15.122], [3.845, 10.29, 15.778], [6.013, 9.957, 17.495], [6.955, 0.683, 16.398], [10.3, 9.208, 15.992], [3.836, 0.038, 19.166], [7.395, 0.6, 12.934], [2.543, 7.332, 14.982], [1.985, 5.202, 17.926], [8.871, 5.595, 16.297], [2.247, 4.405, 12.512], [8.004, 1.662, 17.697], [6.801, 3.978, 13.072], [3.409, 2.389, 15.305], [0.696, 3.028, 13.07], [5.58, 7.36, 14.751], [1.437, 6.369, 16.169]]}, "structure_after_r2SCAN": {"cell_angstrom": [10.5, 10.5, 29.0], "elements": "Si O Si Si Si O O Si O O Si O O O O O Si O Si O O O O Si O Si Si O O O O Si O O O Si Si Si O O O Si Si Si Si O Si O O O O O O Si O O Si O O O O O O O O O Si O O Si O O Hf Hf O O O O Hf O Hf O O O O O O O Hf O O O O Hf Hf O O O Hf Hf O O Hf Hf O O O Hf O O O O O O O Hf Hf O Hf O O O O O O O O Hf O Hf O Hf Hf O O Hf O Hf O Hf O Hf Hf O O O Ga Sc O O Ga O O Sc O O Sc Sc O Sc O O O Sc", "tags": "00010100000110000111010101100011010000111011011010101100001101001110101121222121112211121121222212212221221122112221221111221112121121122122111111111111111111111111", "positions_angstrom": [[4.517, 4.554, 6.368], [3.075, 4.313, 7.062], [4.161, 9.939, 6.386], [6.825, 6.473, 11.002], [8.043, 7.101, 6.451], [4.235, 0.818, 10.446], [4.951, 3.144, 5.712], [3.866, 0.668, 8.866], [1.1, 3.578, 8.728], [8.564, 9.489, 8.817], [5.426, 1.963, 6.729], [7.789, 10.184, 11.23], [0.204, 0.906, 15.39], [9.339, 2.092, 8.457], [1.422, 2.11, 6.621], [8.844, 5.83, 5.855], [1.598, 0.598, 7.202], [6.042, 7.085, 12.247], [4.374, 1.681, 11.834], [7.884, 7.572, 10.486], [9.036, 8.365, 6.513], [1.359, 8.366, 12.81], [6.899, 2.22, 7.294], [9.401, 6.008, 13.512], [2.257, 0.732, 8.68], [2.615, 7.459, 13.273], [8.525, 9.059, 10.359], [7.51, 6.721, 7.949], [4.508, 1.939, 8.083], [8.569, 0.456, 6.56], [2.559, 6.088, 12.42], [10.349, 8.679, 12.446], [5.689, 4.797, 7.475], [5.798, 1.236, 15.012], [2.621, 10.382, 6.166], [6.006, 6.187, 8.247], [9.541, 4.578, 6.57], [8.461, 1.982, 7.075], [3.92, 8.335, 12.962], [5.759, 6.135, 9.818], [10.079, 8.934, 10.886], [9.264, 9.726, 7.35], [4.261, 0.821, 14.677], [3.797, 3.822, 14.915], [1.624, 3.633, 7.175], [8.198, 0.075, 14.941], [9.785, 10.186, 14.912], [5.227, 0.574, 5.914], [5.935, 2.065, 12.197], [0.638, 4.596, 6.311], [10.1, 4.932, 12.5], [5.017, 7.252, 7.527], [8.025, 5.392, 14.128], [5.471, 8.109, 13.339], [9.304, 4.631, 8.204], [4.519, 5.859, 5.377], [5.155, 7.275, 5.9], [0.322, 10.137, 7.394], [7.38, 5.028, 11.48], [6.202, 9.513, 13.445], [6.736, 7.377, 5.516], [10.325, 6.036, 14.847], [4.384, 8.617, 5.479], [4.37, 9.854, 8.025], [9.339, 7.472, 12.895], [9.922, 3.271, 10.675], [9.782, 3.311, 12.282], [8.979, 3.137, 6.053], [2.29, 4.337, 14.517], [10.008, 3.449, 9.089], [3.462, 3.025, 11.864], [8.444, 2.68, 12.901], [3.529, 2.392, 21.853], [1.828, 6.199, 19.225], [8.772, 0.981, 21.368], [3.531, 1.02, 23.327], [1.782, 3.51, 21.551], [8.655, 9.07, 18.108], [0.03, 2.395, 21.848], [7.065, 2.15, 19.736], [5.345, 0.709, 19.304], [0.172, 4.931, 19.655], [5.278, 0.981, 21.367], [3.527, 6.28, 23.298], [8.658, 4.302, 18.262], [10.031, 6.48, 17.433], [0.052, -0.367, 19.236], [1.784, 8.767, 21.539], [5.07, 6.228, 19.291], [5.186, 2.052, 17.741], [7.03, 3.84, 23.372], [0.09, 7.478, 19.669], [3.526, 3.838, 23.373], [0.033, 7.65, 21.819], [5.278, 4.988, 22.937], [8.778, 3.507, 21.556], [6.883, 10.008, 19.674], [3.535, 9.076, 23.357], [8.782, -0.275, 22.945], [0.149, 8.646, 17.706], [5.277, 3.508, 21.561], [0.032, 3.84, 23.366], [7.032, 7.646, 21.823], [3.624, 3.456, 18.201], [0.029, 6.28, 23.291], [5.275, 6.235, 21.345], [3.459, 4.912, 19.561], [9.051, 6.118, 19.184], [5.287, 8.764, 21.542], [1.782, 6.24, 21.341], [3.551, 2.065, 19.749], [5.078, 4.37, 14.121], [7.027, 1.022, 23.329], [0.034, 9.078, 23.357], [0.032, 1.021, 23.318], [8.613, 0.399, 19.281], [3.534, 7.647, 21.821], [7.027, 6.28, 23.3], [6.987, 3.11, 17.839], [3.472, 7.441, 19.738], [7.033, 4.135, 16.119], [5.667, 4.526, 18.465], [8.774, 6.236, 21.342], [7.036, 9.077, 23.362], [4.806, 7.094, 17.447], [4.09, 4.479, 16.384], [1.759, 9.916, 17.479], [1.781, 4.988, 22.93], [7.398, 6.655, 16.896], [7.027, 2.394, 21.854], [-0.036, 2.088, 19.582], [5.76, 5.828, 15.974], [8.779, 4.988, 22.932], [1.971, 7.431, 17.512], [7.029, 7.118, 19.516], [5.285, -0.274, 22.946], [1.785, 0.984, 21.366], [0.219, 3.532, 18.197], [8.782, 8.765, 21.54], [1.785, -0.274, 22.943], [10.313, 3.68, 16.201], [1.801, 0.7, 19.087], [3.556, 8.93, 17.166], [9.911, 9.996, 13.292], [3.906, 0.736, 13.103], [1.896, 2.257, 17.763], [7.038, 8.244, 17.881], [1.037, 2.542, 15.03], [3.735, 10.095, 15.575], [5.898, 9.568, 17.202], [6.874, 0.293, 16.161], [10.154, 8.894, 15.794], [3.731, -0.412, 18.871], [7.318, 0.515, 12.885], [2.579, 7.184, 14.889], [1.84, 4.76, 17.692], [8.829, 5.245, 16.119], [2.054, 4.265, 12.355], [7.908, 1.256, 17.475], [6.774, 3.909, 12.926], [3.392, 2.225, 15.117], [0.629, 2.748, 13.021], [5.565, 7.283, 14.749], [1.479, 5.993, 15.946]]}, "run_times": ["melt and quench of 2 cells with the learned potential PET-MAD, 64 runs (164 atoms): 4,152 to 5,146 s each on 4 vCPUs (AMD EPYC).", "r²SCAN relaxation, 127 runs (164 atoms): 97 to 1,127 s each on 16 vCPUs (AMD EPYC, Intel Xeon).", "HSE06 single point, 4 runs (164 atoms): 407 to 981 s each on 16 vCPUs (AMD EPYC, Intel Xeon)."]}